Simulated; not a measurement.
{"material": "amorphous La₃₉Al₃₁Hf₃₀ oxide", "family": "amorphous high-κ oxides", "design": {"base": "La", "second": "Hf", "second_percent": 30, "third": "Al", "third_percent": 31, "fourth": null, "fourth_percent": 0, "nitrogen": 0}, "nominal_atomic_percent": {"Al": 11.7, "Hf": 11.32, "La": 14.72, "O": 62.26}, "method": "One cell of this glass, which learned potentials quenched from the melt and DFT then relaxed. One cell's values scatter about the glass's. Springs kept the hot anions from pairing. So fast a quench leaves more disorder than a real glass has, and the composition may really crystallise or unmix. VASP then calculated the cells in r²SCAN+rVV10 at one k-point, without spin. A cell counts as relaxed if no force is over 0.15 eV/Å. A learned potential proposes how the ions follow a strain or a field, and directions in which it slides are pinned. That can leave one cell's modulus a fifth too high. The moduli are Voigt's averages, an upper bound. Neighbours are counted within 1.32 times the cation's usual distance to its three nearest anions, and their means are over the cations. The mean bond length averages each kind of bond's median. The formation energy is from the elements' crystals and molecules, whose runs had their own cutoff and k-meshes, with no correction. The electrons' responses are plain r²SCAN's. The spectrum is of independent electrons on a finer mesh, with the empty bands raised by HSE06's shift. Tauc's line is fitted where α is 30,000 to 200,000 per cm, and no gap is given where it ends well below the cells' lowest transitions. The index is at 633 nm, from ε∞ in a finite field, with that spectrum's dispersion.", "check_against_measurements": {"summary": "Against measurements on dense films and bulk glasses of oxides and oxynitrides, this method's mean error, and its root-mean-square error in a change, were: density 1% low and 5% (45 cases); Young's modulus 18% low and 21% (29 cases); index 1% high and 3% (34 cases); dielectric constant κ 3% low and 37% (76 cases); Tauc gap 13% low and 23% (31 cases, and 1 with no value). Over amorphous materials of all sorts, they were 1% high and 2% for 50 bond lengths, and 1% high and 13% for 53 coordination numbers. No formation energy or thermal conductivity was compared.", "properties": {"density": {"bar": "met", "least_change_taken_as_resolved": "12%"}, "Young's modulus": {"bar": "missed, with an error in a change of 21% (23% among films), against a bar of 11% and 64% for predicting no change", "least_change_taken_as_resolved": "26%"}, "refractive index": {"bar": "missed, with an error in a change of 4.1% among films, against a bar of 3.5% and 19% for predicting no change", "least_change_taken_as_resolved": "7%"}, "dielectric constant κ": {"bar": "missed, with an error in a change of 37% (45% among films), against a bar of 15% and 90% for predicting no change", "least_change_taken_as_resolved": "57%"}, "Tauc gap": {"bar": "missed, with an error in a change of 23%, against a bar of 9% and 39% for predicting no change", "least_change_taken_as_resolved": "26%"}, "mean bond length": {"bar": "missed, with an error in a change of 2.7% among films, against a bar of 2% and 22% for predicting no change", "least_change_taken_as_resolved": "4%"}, "mean coordination number": {"bar": "missed, with an error in a change of 13% (15% among films), against a bar of 10% and 69% for predicting no change", "least_change_taken_as_resolved": "17%"}}}, "known_limit": "In the comparison with measurements, five of nine films with much La or Zr had a calculated κ of 1.6 to 1.8 times the measured one, though two of LaLuO₃ had a third too little. So a rise in κ that comes from adding either may not be real.", "atoms_in_the_cell": {"Al": 12, "Hf": 11, "La": 14, "O": 61}, "density_g_per_cm3": 6.472, "youngs_modulus_gpa": 127.522, "mean_coordination": 6.027, "mean_bond_length_angstrom": 2.211, "formation_energy_ev_per_atom": -3.617, "static_dielectric_constant": 17.812, "refractive_index": 1.963, "tauc_gap_ev": 5.571, "bulk_modulus_gpa": 114.348, "shear_modulus_gpa": 48.52, "electronic_dielectric_constant": 3.757, "hse06_gap_between_levels_at_gamma_ev": 5.057, "failures": [], "structure_from_the_learned_potential": {"cubic_cell_side_angstrom": 11.03, "positions_angstrom": {"Al": [[2.555, 0.224, 10.714], [3.829, 0.819, 2.204], [6.75, 4.798, 4.475], [1.692, 3.232, 10.547], [8.55, 1.066, 1.085], [9.786, 7.538, 6.706], [6.905, 6.001, 7.242], [5.154, 10.295, 4.673], [2.411, 6.209, 8.759], [1.973, 9.066, 1.379], [8.061, 3.707, 10.518], [1.81, 3.789, 2.764]], "Hf": [[10.779, 7.789, 3.23], [0.62, 2.389, 5.385], [4.717, 3.703, 8.747], [7.129, 1.28, 3.856], [1.639, 6.077, 1.088], [7.509, 6.458, 0.799], [5.968, 0.735, 10.185], [2.004, 10.332, 4.798], [9.869, 10.606, 5.47], [3.748, 0.863, 7.254], [1.173, 5.627, 5.365]], "La": [[4.174, 7.482, 6.615], [9.516, 4.317, 2.407], [4.228, 2.924, 4.746], [9.973, 8.76, 10.844], [1.265, 9.406, 8.244], [7.68, 9.35, 8.455], [4.873, 7.795, 10.163], [7.561, 8.058, 4.103], [7.43, 2.244, 7.26], [5.106, 3.731, 1.2], [0.387, 1.074, 1.983], [10.345, 5.113, 8.568], [4.34, 6.862, 3.108], [10.278, 1.429, 9.275]], "O": [[7.723, 8.034, 10.538], [8.828, 9.002, 6.329], [1.007, 3.994, 1.049], [2.79, 2.284, 2.555], [6.668, 10.386, 3.754], [10.582, 7.618, 8.273], [2.401, 10.808, 1.602], [7.721, 0.598, 8.988], [2.851, 6.68, 4.909], [6.191, 6.066, 5.601], [6.324, 3.041, 10.218], [1.499, 8.983, 3.259], [0.623, 5.814, 3.01], [8.875, 5.374, 10.561], [1.582, 5.971, 7.26], [0.214, 2.967, 3.409], [6.163, 7.436, 8.01], [1.418, 5.932, 10.157], [5.323, 1.743, 2.884], [10.557, 1.248, 6.673], [4.021, 5.586, 8.59], [6.438, 7.446, 2.271], [0.659, 3.362, 9.16], [3.242, 9.92, 6.404], [1.332, 1.511, 10.885], [3.427, 3.514, 10.356], [0.355, 0.479, 4.28], [6.793, 3.073, 4.966], [3.721, 2.966, 7.125], [8.216, 0.745, 5.508], [10.661, 7.037, 5.198], [6.376, 4.399, 7.766], [2.355, 1.279, 5.691], [8.72, 1.667, 2.755], [4.203, 0.815, 0.351], [5.233, 8.553, 4.863], [3.111, 7.664, 1.159], [0.569, 7.854, 1.268], [0.55, 9.563, 6.012], [6.952, 0.587, 0.836], [10.975, 4.113, 6.105], [2.972, 7.899, 8.718], [9.193, 7.182, 2.054], [8.794, 3.285, 8.822], [2.132, 3.962, 4.591], [8.619, 6.263, 7.086], [3.757, 10.729, 3.69], [7.447, 4.34, 1.271], [3.046, 5.054, 2.099], [5.257, 1.592, 8.423], [9.802, 10.903, 0.775], [1.623, 9.646, 10.691], [2.742, 0.295, 8.886], [9.189, 2.493, 0.266], [8.234, 5.4, 3.875], [5.616, 9.913, 9.523], [5.645, 5.939, 0.166], [10.095, 10.135, 9.017], [5.313, 4.705, 3.446], [9.652, 9.37, 3.796], [5.281, 0.689, 5.774]]}}, "structure_relaxed_by_dft": {"cubic_cell_side_angstrom": 11.014, "positions_angstrom": {"Al": [[2.548, 0.237, 10.705], [3.825, 0.818, 2.204], [6.75, 4.787, 4.452], [1.686, 3.241, 10.529], [8.537, 1.052, 1.079], [9.782, 7.54, 6.701], [6.9, 5.998, 7.215], [5.162, 10.29, 4.659], [2.4, 6.195, 8.743], [1.962, 9.051, 1.375], [8.054, 3.699, 10.496], [1.805, 3.781, 2.764]], "Hf": [[10.761, 7.784, 3.222], [0.619, 2.39, 5.381], [4.716, 3.705, 8.735], [7.141, 1.286, 3.831], [1.637, 6.066, 1.087], [7.499, 6.447, 0.82], [5.959, 0.74, 10.175], [2.001, 10.319, 4.814], [9.856, 10.595, 5.468], [3.741, 0.858, 7.252], [1.159, 5.625, 5.34]], "La": [[4.155, 7.467, 6.601], [9.517, 4.302, 2.366], [4.215, 2.905, 4.736], [9.968, 8.716, 10.8], [1.275, 9.398, 8.237], [7.659, 9.336, 8.443], [4.873, 7.764, 10.149], [7.558, 8.054, 4.105], [7.41, 2.231, 7.244], [5.089, 3.712, 1.2], [0.374, 1.042, 1.985], [10.333, 5.096, 8.544], [4.343, 6.85, 3.081], [10.271, 1.414, 9.266]], "O": [[7.694, 7.99, 10.516], [8.808, 8.993, 6.326], [0.997, 3.995, 1.047], [2.789, 2.278, 2.568], [6.675, 10.377, 3.75], [10.562, 7.603, 8.281], [2.43, 10.783, 1.588], [7.706, 0.6, 8.987], [2.841, 6.679, 4.884], [6.189, 6.057, 5.574], [6.318, 3.046, 10.192], [1.481, 8.993, 3.243], [0.627, 5.806, 3.022], [8.885, 5.357, 10.561], [1.575, 5.977, 7.238], [0.218, 2.953, 3.394], [6.154, 7.433, 7.978], [1.415, 5.898, 10.142], [5.318, 1.73, 2.883], [10.542, 1.239, 6.683], [4.019, 5.589, 8.574], [6.434, 7.458, 2.274], [0.679, 3.348, 9.12], [3.223, 9.899, 6.425], [1.327, 1.525, 10.887], [3.419, 3.524, 10.338], [0.359, 0.484, 4.289], [6.786, 3.065, 4.949], [3.728, 2.97, 7.106], [8.209, 0.755, 5.487], [10.639, 7.04, 5.19], [6.372, 4.404, 7.751], [2.348, 1.272, 5.705], [8.749, 1.659, 2.743], [4.198, 0.855, 0.347], [5.226, 8.552, 4.858], [3.106, 7.658, 1.148], [0.561, 7.835, 1.267], [0.544, 9.538, 6.006], [6.926, 0.604, 0.861], [10.948, 4.116, 6.093], [2.956, 7.883, 8.727], [9.177, 7.165, 2.035], [8.779, 3.284, 8.804], [2.121, 3.948, 4.59], [8.613, 6.262, 7.064], [3.751, 10.727, 3.698], [7.437, 4.32, 1.257], [3.038, 5.036, 2.097], [5.245, 1.595, 8.418], [9.781, 10.869, 0.759], [1.586, 9.647, 10.684], [2.718, 0.309, 8.887], [9.175, 2.478, 0.258], [8.24, 5.384, 3.852], [5.598, 9.902, 9.524], [5.607, 5.928, 0.232], [10.075, 10.113, 8.986], [5.308, 4.69, 3.432], [9.636, 9.365, 3.787], [5.277, 0.667, 5.796]]}}, "run_times": ["melt and quench on the learned potential PET-MAD-S 1.6 (with VASP's single points, to correct its pressure), 6 runs (98 to 101 atoms): 5,148 to 9,460 s each on 4 vCPUs (AMD EPYC).", "r²SCAN+rVV10 relaxation in VASP, 6 runs (98 to 101 atoms): 529 to 2,645 s each on 16 vCPUs (AMD EPYC).", "r²SCAN response to a field in VASP, 4 runs (98 to 101 atoms): 1,614 to 2,492 s each on 16 vCPUs (AMD EPYC, Intel Xeon).", "r²SCAN+rVV10 force constants in VASP, 4 runs (98 to 101 atoms): 1,047 to 2,842 s each on 16 vCPUs (AMD EPYC, Intel Xeon).", "r²SCAN+rVV10 elastic constants in VASP, 6 runs (98 to 101 atoms): 1,766 to 3,369 s each on 16 vCPUs (AMD EPYC).", "HSE06 levels in VASP, 4 runs (98 to 101 atoms): 410 to 474 s each on 16 vCPUs (AMD EPYC).", "r²SCAN optical spectrum in VASP, 4 runs (98 to 101 atoms): 899 to 1,871 s each on 16 vCPUs (AMD EPYC)."]}